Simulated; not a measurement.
{"formula": "CsTl2In3Br6", "space_group": "C2/m", "property": "effective masses", "method": {"name": "r²SCAN+rVV10 without spin–orbit coupling or phonons, as the bare bands' conductivity masses, averaged over each edge's carriers at 300 K", "program": "The DFT code and BoltzTraP2 26.3.1", "known_error": "In our tests against HSE06 with spin–orbit coupling, r²SCAN's mean masses were 8% off for the electrons of 12 semiconductors and 13% off for the holes of nine, which were mostly too light."}, "notes": ["A carrier's mass is the harmonic mean over directions.", "The distance to the next band is the least at one k-point, among the states within 0.1 eV of the edge.", "Spin–orbit coupling on its heavy atoms can change the masses markedly.", "Coordinates of k are in the reciprocal axes of the conventional cell.", "The remaining notes are on the crystal's structure and ground state.", "Without spin–orbit coupling, the gap in r²SCAN+rVV10 of a halide of Tl or Pb is typically about 10% too narrow.", "With spin–orbit coupling a gap in r²SCAN+rVV10 is usually too narrow, so it needn't be nearer the real one than the gap without."], "caution": "The crystal's structure or ground state is in some doubt; see the notes after the results.", "structure": {"cell": {"a": 16.89, "b": 5.619, "c": 8.257, "beta": 91.37}, "sites": [["Cs", "2a", 0, 0, 0], ["Tl", "4i", 0.3361, 0, 0.5382], ["In", "2c", 0, 0, 0.5], ["In", "4i", 0.3217, 0, 0.0671], ["Br", "4i", 0.1694, 0, 0.744], ["Br", "4i", 0.171, 0, 0.2604], ["Br", "4i", 0.507, 0, 0.7329]], "relaxed_in": "r²SCAN+rVV10", "starting_structure": "a calculated one from the Alexandria database"}, "values": {"electron_mass_mₑ": 0.39, "electron_masses_by_direction_mₑ": {"along b": 0.35, "at 24° from [101]": 0.38, "at 14° from [10−1]": 0.47}, "electron_density_of_states_mass_mₑ": 0.64, "effective_density_of_conduction_states_at_300_K_per_cm3": 1.3e+19, "conduction_bottom_at": "zone-boundary point k = (0.5, 0.5, 0)", "distance_to_the_next_conduction_band_eV": 0.32, "hole_mass_mₑ": 0.81, "hole_masses_by_direction_mₑ": {"at 25° from [101]": 0.48, "at 12° from [10−1]": 1.2, "along b": 1.2}, "hole_density_of_states_mass_mₑ": 0.89, "effective_density_of_valence_states_at_300_K_per_cm3": 2.1e+19, "valence_top_at": "Γ", "distance_to_the_next_valence_band_eV": 0.35}, "ground_state": {"method": "r²SCAN+rVV10", "program": "dft", "energy_above_hull_meV_per_atom": 38, "magnetic_order": "none"}, "notes_on_the_results": {"notes": ["The remaining notes are on the crystal's structure and ground state.", "The crystal's relaxation moved far from the starting structure."]}, "run_times": {"this_property": ["r²SCAN+rVV10 single point with band energies, 6 runs (12 atoms, 24 k-points): from 12 s (bands at 43 k-points) to 55 s (bands at 261 k-points) on 16 vCPUs (Intel Xeon), summing to 2.5 min.", "BoltzTraP2, band interpolation and Boltzmann transport (12 atoms, 5 bands, 816 irreducible k-points): 30 s on 4 vCPUs (AMD EPYC).", "Together these used 41 vCPU-minutes."]}}